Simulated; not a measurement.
{"material": "amorphous Ta₀.₉Sc₀.₁O₂.₄ on monolayer WS₂", "family": "amorphous insulators on monolayer channels", "design": {"channel": "WS2", "host": "Ta", "guest": "Sc", "share": 0.1, "nitrogen": 0}, "what": "one periodic stack of amorphous Ta₀.₉Sc₀.₁O₂.₄ and monolayer WS₂, with two interfaces", "formula": "Sc3Ta29W12H8O81S24", "method": "A stack is periodic, with one perfect trigonal prismatic sheet of 12 formula units between the two faces of a film of the insulator. The film was melted and quenched alone by the learned potential PET-MAD, with every mass set to 25 u, and four hydrogens on each face, which extra anions balance (two H₂O in an oxide). Restraints kept it within 21 Å, the anions apart, and each hydrogen on an anion near its face. That potential, with D3's dispersion, laid the sheet on the film and set the stack's height. Then r²SCAN+rVV10 relaxed its atoms for up to about eight steps at Γ, and r²SCAN at one other k-point lined up the sheet and the film's middle by the potentials at their atoms. The insulator's edges are medians over 6 cells of the glass alone, which PET-MAD quenched and r²SCAN relaxed. They are from PBE0 with 1/ε∞ of exact exchange, in one snapshot of PET-MAD's zero-point and 300 K vibrations. The sheet is cut from the 2H crystal, as r²SCAN+rVV10 relaxes that. Its edges are the free sheet's in HSE06, each moved as spin–orbit coupling moves r²SCAN's. The code is our DFT code, but for the crystal, the spin–orbit shifts and the glass's ε∞, which are VASP's.", "check_against_measurements": {"summary": "This method failed its check, against 20 barriers for holes by photoemission on MoS₂ and WS₂ of one or more layers. A change of insulator was 1.31 eV off (root mean square), where 0.5 was allowed and predicting no change gives 1.28. The values were 1.0 eV off, and the worst, one each of TiO₂ and ZnO, 2.5 eV. Three changes of channel on silica were 0.95 eV off, against 0.57. Six conduction edges by internal photoemission were from 0.4 eV too low to 1.4 eV too high. These figures are from before hydrogen was tethered to the anions in the melt. The channel's gap, which the barrier for electrons subtracts, is unchecked, as are the density, the permittivity and the bonds.", "properties": {}}, "caveats": ["The barriers rest on the dipoles of the film's faces, which the potential and the assumed amount of hydrogen set, and the standard errors leave that out. The potential feels no long-range field, and nothing keeps a film unpolarised. So a stack's barriers are for the film's middle, between faces whose own can differ by 2 eV. An insulator that is grown on a sheet may meet it quite differently, and its screening of the sheet's gap isn't included.", "A stack has a gap if r²SCAN gives it over 0.3 eV at its one k-point. The others are averaged in, and the mean is unsound if they are the majority.", "By our own rule, a cell is partly crystallised if its cations' strongest Bragg peak is over half a perfect crystal's. Glassy ones have 0.15 to 0.4 of it, and some lie between.", "The hybrid's gaps of these glasses can miss those of real films by about 2 eV either way. Silica's is 9.9 eV against a measured 8.9 (Afanas'ev and Stesmans, 2000).", "The quick quench leaves defects in some films, such as molecules of water, or silicon with under four anions."], "this_stack": {"electron_barrier_ev": 0.473, "hole_barrier_ev": 3.017, "r2scan_gap_at_one_k_point_ev": 2.139}, "mean_of_all_stacks": {"electron_barrier_ev": 0.782, "hole_barrier_ev": 2.702, "percent_with_a_gap": 100.0}, "partly_crystallised": false, "strongest_bragg_peak_of_the_cations": 0.318, "closest_pair_across_without_hydrogen": {"atoms": "S–O", "angstrom": 2.93}, "hydrogens_on_no_anion": 0, "oxygens_with_two_or_more_hydrogens": 1, "quench_ps": 14.1, "structure_from_learned_potential": {"lattice_angstrom": [[10.97, 0.0, 0.0], [-5.485, 9.5, 0.0], [0.0, 0.0, 25.284]], "sites_fractional": [["W", 0.1908, 0.672, 0.0634], ["S", 0.8579, 0.338, 0.0017], ["S", 0.8587, 0.3391, 0.1252], ["W", 0.3582, 0.0048, 0.0633], ["S", 0.0244, 0.6721, 0.0015], ["S", 0.0243, 0.6717, 0.1253], ["W", 0.1914, 0.1719, 0.0631], ["S", 0.858, 0.8395, 0.0022], ["S", 0.8574, 0.8379, 0.1256], ["W", 0.3578, 0.5057, 0.063], ["S", 0.0243, 0.1715, 0.0017], ["S", 0.026, 0.1733, 0.125], ["W", 0.5247, 0.8389, 0.0637], ["S", 0.1913, 0.5055, 0.0012], ["S", 0.1921, 0.5063, 0.1246], ["W", 0.5245, 0.3382, 0.0632], ["S", 0.1912, 0.0043, 0.0018], ["S", 0.1919, 0.0054, 0.1246], ["W", 0.6911, 0.6716, 0.0634], ["S", 0.358, 0.3385, 0.0014], ["S", 0.3576, 0.3392, 0.1247], ["W", 0.859, 0.0056, 0.0644], ["S", 0.5251, 0.6734, 0.0016], ["S", 0.5241, 0.6718, 0.1251], ["W", 0.6917, 0.1721, 0.0637], ["S", 0.3581, 0.8384, 0.002], ["S", 0.3579, 0.839, 0.1253], ["W", 0.858, 0.5054, 0.0634], ["S", 0.525, 0.1709, 0.0017], ["S", 0.5242, 0.1719, 0.1251], ["W", 0.0241, 0.8376, 0.0637], ["S", 0.6912, 0.5053, 0.0015], ["S", 0.6908, 0.5052, 0.1251], ["W", 0.0253, 0.3394, 0.0634], ["S", 0.6943, 0.0059, 0.0033], ["S", 0.6913, 0.0057, 0.1258], ["O", 0.1289, 0.5305, 0.8045], ["Ta", 0.5084, 0.9709, 0.8492], ["Ta", 0.7682, 0.1141, 0.6092], ["O", 0.7192, 0.9932, 0.8291], ["O", 0.0932, 0.8279, 0.4576], ["O", 0.9062, 0.9339, 0.3334], ["O", 0.3509, 0.7899, 0.8286], ["Ta", 0.5575, 0.2375, 0.753], ["O", 0.6019, 0.1947, 0.3318], ["O", 0.2625, 0.9325, 0.7665], ["O", 0.2107, 0.9861, 0.6592], ["O", 0.4547, 0.4498, 0.6721], ["O", 0.3728, 0.9097, 0.4289], ["O", 0.5327, 0.5254, 0.5707], ["O", 0.1993, 0.1467, 0.2368], ["Ta", 0.586, 0.7999, 0.689], ["Ta", 0.3253, 0.6797, 0.3139], ["O", 0.2194, 0.1508, 0.8865], ["O", 0.211, 0.3579, 0.7301], ["O", 0.4362, 0.7137, 0.2538], ["O", 0.4535, 0.8544, 0.7157], ["O", 0.7895, 0.5911, 0.5748], ["O", 0.2041, 0.3012, 0.6294], ["O", 0.4558, 0.8137, 0.526], ["O", 0.0341, 0.0856, 0.6775], ["Ta", 0.4222, 0.452, 0.7492], ["O", 0.6995, 0.7299, 0.2498], ["Ta", 0.1587, 0.0962, 0.6222], ["O", 0.7347, 0.0314, 0.3519], ["O", 0.4739, 0.1037, 0.6995], ["Ta", 0.3105, 0.7111, 0.5708], ["Ta", 0.4223, 0.5257, 0.3996], ["Ta", 0.1673, 0.7373, 0.7988], ["O", 0.1163, 0.8369, 0.8456], ["O", 0.7801, 0.0285, 0.5411], ["O", 0.7786, 0.5383, 0.2964], ["O", 0.775, 0.7808, 0.5171], ["Ta", 0.0298, 0.6427, 0.4736], ["O", 0.0709, 0.2758, 0.8684], ["O", 0.9669, 0.2395, 0.6046], ["O", 0.5802, 0.4305, 0.7598], ["Ta", 0.3158, 0.9017, 0.6936], ["O", 0.998, 0.4441, 0.4954], ["O", 0.3045, 0.8287, 0.3274], ["Ta", 0.7511, 0.8929, 0.3894], ["O", 0.6271, 0.8815, 0.443], ["O", 0.665, 0.1408, 0.4389], ["O", 0.7533, 0.9116, 0.7294], ["O", 0.8986, 0.3247, 0.3111], ["O", 0.4563, 0.7007, 0.37], ["Ta", 0.8629, 0.0112, 0.7877], ["O", 0.3128, 0.8342, 0.6237], ["O", 0.3378, 0.1953, 0.5826], ["O", 0.0812, 0.1944, 0.3201], ["O", 0.5971, 0.1495, 0.8056], ["O", 0.99, 0.8635, 0.2548], ["O", 0.1259, 0.3521, 0.2305], ["O", 0.7835, 0.4057, 0.385], ["Ta", 0.9041, 0.9788, 0.5133], ["O", 0.8163, 0.7941, 0.8107], ["Ta", 0.1389, 0.3689, 0.8034], ["O", 0.1545, 0.6943, 0.5351], ["O", 0.2608, 0.4395, 0.4435], ["O", 0.0408, 0.1838, 0.4994], ["O", 0.9653, 0.2092, 0.766], ["Ta", 0.2288, 0.045, 0.8262], ["Ta", 0.9293, 0.5199, 0.7235], ["O", 0.3306, 0.4321, 0.8177], ["Ta", 0.0674, 0.3421, 0.4634], ["O", 0.6714, 0.7039, 0.6556], ["O", 0.2598, 0.4737, 0.3404], ["Ta", 0.0233, 0.2597, 0.679], ["O", 0.402, 0.6529, 0.6357], ["O", 0.9025, 0.9625, 0.4375], ["Ta", 0.7511, 0.2115, 0.372], ["O", 0.7606, 0.3535, 0.7351], ["Ta", 0.6853, 0.5809, 0.5084], ["O", 0.9904, 0.7399, 0.3447], ["Ta", 0.8371, 0.7382, 0.3024], ["Sc", 0.1891, 0.8565, 0.3852], ["Sc", 0.9525, 0.5433, 0.3401], ["O", 0.6324, 0.9271, 0.6317], ["O", 0.5042, 0.6441, 0.7454], ["Ta", 0.3673, 0.4766, 0.6083], ["Ta", 0.5201, 0.969, 0.4713], ["O", 0.9599, 0.2809, 0.4035], ["O", 0.5473, 0.9636, 0.9152], ["O", 0.2107, 0.0248, 0.3446], ["O", 0.0919, 0.6176, 0.407], ["O", 0.9554, 0.6148, 0.7878], ["O", 0.5521, 0.5737, 0.4564], ["O", 0.5902, 0.3665, 0.5124], ["O", 0.7013, 0.71, 0.3609], ["O", 0.0289, 0.4375, 0.6919], ["O", 0.3792, 0.0382, 0.8635], ["O", 0.2613, 0.5158, 0.5569], ["O", 0.4718, 0.0677, 0.5239], ["O", 0.8489, 0.5935, 0.6781], ["O", 0.8199, 0.1583, 0.6822], ["O", 0.6827, 0.2081, 0.5857], ["O", 0.4657, 0.408, 0.3634], ["Sc", 0.6236, 0.3824, 0.3391], ["O", 0.1244, 0.5643, 0.2939], ["Ta", 0.5233, 0.2329, 0.564], ["O", 0.8345, 0.5858, 0.4706], ["O", 0.5949, 0.3473, 0.6297], ["Ta", 0.0845, 0.36, 0.3018], ["O", 0.0316, 0.9882, 0.5681], ["O", 0.047, 0.0318, 0.8062], ["O", 0.1539, 0.7136, 0.7193], ["O", 0.3666, 0.1993, 0.7805], ["Ta", 0.0916, 0.0327, 0.2975], ["Ta", 0.6859, 0.5442, 0.6358], ["H", 0.1585, 0.2854, 0.222], ["H", 0.7325, 0.7613, 0.2142], ["H", 0.5283, 0.7188, 0.2507], ["H", 0.2084, 0.1014, 0.2053], ["H", 0.2953, 0.1871, 0.9118], ["H", 0.1142, 0.2231, 0.8835], ["H", 0.8911, 0.7715, 0.8132], ["H", 0.734, 0.7129, 0.796]]}, "structure_after_r2scan": {"lattice_angstrom": [[10.97, 0.0, 0.0], [-5.485, 9.5, 0.0], [0.0, 0.0, 25.284]], "sites_fractional": [["W", 0.2184, 0.677, 0.0573], ["S", 0.8849, 0.3434, 0.9951], ["S", 0.8852, 0.3434, 0.1194], ["W", 0.3855, 0.0102, 0.0573], ["S", 0.0514, 0.6768, 0.9952], ["S", 0.0516, 0.6764, 0.1195], ["W", 0.2183, 0.1767, 0.0573], ["S", 0.8847, 0.8433, 0.9953], ["S", 0.8842, 0.8428, 0.1197], ["W", 0.3846, 0.5103, 0.0572], ["S", 0.0509, 0.1761, 0.9956], ["S", 0.0514, 0.1766, 0.1191], ["W", 0.5516, 0.8438, 0.0572], ["S", 0.2181, 0.5103, 0.995], ["S", 0.2184, 0.5107, 0.1193], ["W", 0.5516, 0.3433, 0.0576], ["S", 0.2181, 0.0092, 0.9954], ["S", 0.2182, 0.0099, 0.1192], ["W", 0.718, 0.6766, 0.0573], ["S", 0.3851, 0.3433, 0.9952], ["S", 0.3845, 0.3437, 0.1194], ["W", 0.8844, 0.0095, 0.0576], ["S", 0.5516, 0.6771, 0.9951], ["S", 0.5512, 0.6769, 0.1193], ["W", 0.7183, 0.1767, 0.0573], ["S", 0.3847, 0.8435, 0.9951], ["S", 0.3851, 0.8435, 0.1194], ["W", 0.8849, 0.5099, 0.0574], ["S", 0.5516, 0.1775, 0.9954], ["S", 0.5519, 0.1767, 0.1196], ["W", 0.051, 0.8428, 0.0575], ["S", 0.7181, 0.5098, 0.9954], ["S", 0.7184, 0.5102, 0.1196], ["W", 0.0517, 0.3438, 0.0573], ["S", 0.7192, 0.0102, 0.9954], ["S", 0.7179, 0.01, 0.1196], ["O", 0.1467, 0.5547, 0.8071], ["Ta", 0.5063, 0.0054, 0.8378], ["Ta", 0.7506, 0.1083, 0.617], ["O", 0.7169, 0.0237, 0.8101], ["O", 0.0764, 0.8129, 0.4553], ["O", 0.9095, 0.926, 0.3408], ["O", 0.3426, 0.8173, 0.8315], ["Ta", 0.5534, 0.2511, 0.7283], ["O", 0.6121, 0.1947, 0.3367], ["O", 0.2599, 0.9442, 0.7623], ["O", 0.1639, 0.9558, 0.6628], ["O", 0.4322, 0.4485, 0.6704], ["O", 0.3774, 0.9139, 0.4372], ["O", 0.4864, 0.5046, 0.5645], ["O", 0.1931, 0.1372, 0.2395], ["Ta", 0.5544, 0.7832, 0.6897], ["Ta", 0.3368, 0.6727, 0.3189], ["O", 0.2053, 0.1581, 0.8779], ["O", 0.2062, 0.373, 0.7299], ["O", 0.4506, 0.7132, 0.2597], ["O", 0.4254, 0.8387, 0.7185], ["O", 0.744, 0.557, 0.5893], ["O", 0.1822, 0.2884, 0.6314], ["O", 0.4357, 0.7913, 0.5257], ["O", 0.0183, 0.0878, 0.6867], ["Ta", 0.4058, 0.4388, 0.7491], ["O", 0.7037, 0.7231, 0.2537], ["Ta", 0.1271, 0.0791, 0.628], ["O", 0.7345, 0.0214, 0.3588], ["O", 0.4541, 0.0867, 0.6827], ["Ta", 0.2865, 0.6987, 0.5696], ["Ta", 0.4172, 0.5076, 0.4053], ["Ta", 0.1606, 0.7516, 0.7993], ["O", 0.103, 0.8637, 0.8377], ["O", 0.7454, 0.0208, 0.5466], ["O", 0.7838, 0.5316, 0.3008], ["O", 0.7518, 0.7633, 0.5278], ["Ta", 0.0123, 0.628, 0.4731], ["O", 0.0626, 0.2979, 0.8717], ["O", 0.9465, 0.2367, 0.6094], ["O", 0.5918, 0.4519, 0.7388], ["Ta", 0.3001, 0.8974, 0.69], ["O", 0.9858, 0.4357, 0.4966], ["O", 0.3158, 0.8202, 0.3348], ["Ta", 0.7496, 0.8795, 0.3946], ["O", 0.6372, 0.8814, 0.452], ["O", 0.6647, 0.1367, 0.4441], ["O", 0.73, 0.8871, 0.7244], ["O", 0.9069, 0.3179, 0.3165], ["O", 0.4631, 0.6894, 0.3772], ["Ta", 0.8566, 0.0352, 0.7695], ["O", 0.2878, 0.8232, 0.6218], ["O", 0.3121, 0.167, 0.5915], ["O", 0.0864, 0.1913, 0.3258], ["O", 0.5798, 0.1621, 0.7842], ["O", 0.9894, 0.8623, 0.259], ["O", 0.1234, 0.3342, 0.2318], ["O", 0.7954, 0.4039, 0.3905], ["Ta", 0.8667, 0.9625, 0.5189], ["O", 0.8276, 0.8467, 0.8136], ["Ta", 0.1374, 0.3843, 0.8069], ["O", 0.1335, 0.6898, 0.5342], ["O", 0.2545, 0.4202, 0.4491], ["O", 0.0117, 0.1675, 0.5075], ["O", 0.9676, 0.2476, 0.7652], ["Ta", 0.2208, 0.0666, 0.8147], ["Ta", 0.9291, 0.535, 0.7238], ["O", 0.326, 0.4244, 0.8185], ["Ta", 0.061, 0.3316, 0.471], ["O", 0.6402, 0.6938, 0.6497], ["O", 0.2671, 0.4664, 0.3434], ["Ta", 0.0198, 0.274, 0.6815], ["O", 0.3777, 0.6455, 0.6349], ["O", 0.896, 0.943, 0.4452], ["Ta", 0.7577, 0.2056, 0.3777], ["O", 0.7593, 0.361, 0.7223], ["Ta", 0.6665, 0.5629, 0.5198], ["O", 0.9997, 0.7342, 0.3449], ["Ta", 0.8415, 0.7314, 0.3065], ["Sc", 0.1944, 0.8502, 0.389], ["Sc", 0.9605, 0.5366, 0.3413], ["O", 0.6044, 0.9259, 0.6372], ["O", 0.4879, 0.6345, 0.7462], ["Ta", 0.3402, 0.4665, 0.6077], ["Ta", 0.5249, 0.9666, 0.4793], ["O", 0.9572, 0.2661, 0.4107], ["O", 0.5726, 0.0269, 0.9012], ["O", 0.2163, 0.0179, 0.3472], ["O", 0.0916, 0.6084, 0.4088], ["O", 0.9509, 0.6042, 0.7925], ["O", 0.5502, 0.558, 0.4605], ["O", 0.5696, 0.3438, 0.5255], ["O", 0.706, 0.699, 0.3649], ["O", 0.0217, 0.4487, 0.6863], ["O", 0.3803, 0.0774, 0.8515], ["O", 0.2221, 0.4996, 0.559], ["O", 0.4785, 0.0571, 0.5364], ["O", 0.8457, 0.6227, 0.6873], ["O", 0.8133, 0.1407, 0.6916], ["O", 0.6798, 0.2209, 0.6012], ["O", 0.4654, 0.3928, 0.3697], ["Sc", 0.6321, 0.3802, 0.346], ["O", 0.1355, 0.5587, 0.2967], ["Ta", 0.5036, 0.2132, 0.5775], ["O", 0.8174, 0.5708, 0.4814], ["O", 0.5637, 0.3302, 0.6469], ["Ta", 0.0918, 0.3549, 0.3025], ["O", 0.9904, 0.9767, 0.5761], ["O", 0.0508, 0.0701, 0.7931], ["O", 0.135, 0.7141, 0.7213], ["O", 0.3669, 0.2263, 0.7614], ["Ta", 0.0933, 0.028, 0.3026], ["Ta", 0.6617, 0.5368, 0.6554], ["H", 0.1543, 0.264, 0.225], ["H", 0.7356, 0.7558, 0.2182], ["H", 0.5403, 0.7128, 0.2551], ["H", 0.1986, 0.0897, 0.2081], ["H", 0.2786, 0.1886, 0.9041], ["H", 0.0909, 0.2315, 0.8857], ["H", 0.9068, 0.8332, 0.8223], ["H", 0.745, 0.7572, 0.806]]}, "definitions": "The barrier for holes is the channel's valence edge less the insulator's, and that for electrons is the insulator's conduction edge less the channel's. By our own rule, the glass's valence edge passes over one filled level for every 20 anions, which in oxides usually puts it 0.2 to 0.7 eV under the highest, and with nitrogen can put it further. Its conduction edge passes over up to as many empty levels that are spread over fewer than ten atoms.", "run_times": ["r²SCAN and HSE06 on the channel in our DFT code, 2 runs (3 to 12 atoms): 22 to 28 s each on 16 vCPUs (AMD EPYC, Intel Xeon).", "melt, quench and vibrations of the glass with PET-MAD, 6 runs (102 atoms): 1,667 to 2,326 s each on 4 vCPUs (AMD EPYC).", "r²SCAN relaxation of the glass in our DFT code, 6 runs (102 atoms): 134 to 610 s each on 16 vCPUs (AMD EPYC, Intel Xeon).", "levels of the glass in our DFT code, once with HSE06 and twice with dielectric-dependent PBE0, 6 runs (102 atoms): 219 to 523 s each on 16 vCPUs (AMD EPYC, Intel Xeon).", "melt and quench of the film with PET-MAD, 16 runs (121 atoms): 1,872 to 2,459 s each on 4 vCPUs (AMD EPYC).", "relaxation of the sheet on the film with PET-MAD and D3, 16 runs (157 atoms): 323 to 616 s each on 4 vCPUs (AMD EPYC).", "r²SCAN+rVV10 relaxation of the stack in our DFT code, 16 runs (157 atoms): 62 to 310 s each on 16 vCPUs (AMD EPYC, Intel Xeon)."]}